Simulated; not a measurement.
{"formula": "Sc3ZrPd4", "space_group": "R-3m", "property": "electric field gradients and quadrupole couplings", "method": {"name": "r²SCAN", "program": "our DFT code", "known_error": "In our tests on 74 crystals, 83 quadrupole couplings of various elements lay typically 10% from the measured ones, and within 25% four times in five, though small ones can be far off."}, "notes": ["The gradients are for atoms at rest. Vzz is the tensor's principal value of largest size. A coupling is the size of eQVzz/h, for the isotope's tabulated quadrupole moment Q (Stone, IAEA, INDC(NDS)-0833, 2021). A site's number counts its element's sites in the structure's order."], "caution": "Some of these results are doubtful; see the notes after them.", "values": {"sites": {"Sc1": {"Vzz_1e21_V_per_m2": 0.02}, "Sc2": {"Vzz_1e21_V_per_m2": -0.12, "asymmetry": 0.0, "Vzz_axis": "along c (towards a neighbouring Pd)", "isotope": "45Sc", "quadrupole_coupling_size_MHz": 0.636, "highest_NQR_line_MHz": 0.136}, "Zr": {"Vzz_1e21_V_per_m2": 0.58, "asymmetry": 0.0, "isotope": "91Zr", "quadrupole_coupling_size_MHz": 2.45, "highest_NQR_line_MHz": 0.736}, "Pd1": {"Vzz_1e21_V_per_m2": -0.33, "asymmetry": 0.0, "isotope": "105Pd", "quadrupole_coupling_size_MHz": 5.28, "highest_NQR_line_MHz": 1.58}, "Pd2": {"Vzz_1e21_V_per_m2": null}}}, "structure": {"cell": {"a": 4.68, "c": 22.975}, "sites": [["Sc", "3a", 0, 0, 0], ["Sc", "6c", 0, 0, 0.2522], ["Zr", "3b", 0, 0, 0.5], ["Pd", "6c", 0, 0, 0.1282], ["Pd", "6c", 0, 0, 0.3774]], "relaxed_in": "r²SCAN", "starting_structure": "a calculated one from the Alexandria database"}, "ground_state": {"method": "r²SCAN", "program": "our DFT code", "energy_above_hull_meV_per_atom": 28, "magnetic_order": "none"}, "notes_on_the_results": {"notes": ["In 10²¹ V/m², Vzz comes out as +0.1 (asymmetry 0.00) at Pd2. That isn't given as a value, since it changes much with the k-points.", "At Sc1, a coarser mesh of k-points changes the gradient by 39%.", "At Sc2, a coarser mesh of k-points changes the gradient by 10%.", "The gradient at Pd1 is what is left of large parts that cancel. In our repeats of gradients over 0.3 × 10²¹ V/m² that passed our other checks, our DFT code's and VASP's sizes differed by over a quarter at 3 of 36 sites of Pd and 12 of 55 of Pt.", "At Zr and Pd1, a coarser mesh of k-points may change the gradient by up to a quarter, or by 0.04 × 10²¹ V/m² where it is small.", "At Sc1 the asymmetry comes out as 0.00, with Vzz along c (towards a neighbouring Pd), and 45Sc's coupling and highest NQR line as 0.106 and 0.023 MHz. Only Vzz is given as a value, and it shows only that the gradient is near zero, since in a metal so small a one may be mostly the k-mesh's noise."]}, "run_times": {"this_property": ["Our DFT code, r²SCAN single point with electric field gradients (8 atoms, 2,916 k-points): 13 s on 16 vCPUs (AMD EPYC).", "Our DFT code, r²SCAN single point with electric field gradients (8 atoms, 1,372 k-points): 25 s on 4 vCPUs (AMD EPYC).", "Together these used 5.1 vCPU-minutes."]}}